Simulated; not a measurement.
{"formula": "CsMg4Sb3", "space_group": "P4/mmm", "property": "band gap", "method": {"name": "HSE06, without phonons or spin–orbit coupling, but for the values that name the coupling", "program": "dft", "known_error": "In our tests on 150 semiconductors to which it gave 1 to 4 eV, HSE06 missed the measured gap by 0.3 eV on average, and was up to about 1 eV too narrow in ionic ones."}, "notes": ["HSE06's band edges were sought on its k-mesh, at points where the ground state's bands lie at or near their edges, and where its own levels pointed to a narrower gap. So a place that symmetry doesn't fix is usually taken from those bands, and is only rough.", "The change that spin–orbit coupling makes to the gap is from HSE06 made self-consistent with it.", "In our tests on 16 gaps under 4 eV, HSE06 with the coupling was 0.2 eV narrower than measured on average, and it can be 1 eV narrower in an ionic crystal.", "Coordinates of k are in the reciprocal axes of the conventional cell."], "values": {"band_gap_eV": 1.43, "gap_type": "indirect", "valence_top_at": "near k = (0.09, 0.07, 0)", "conduction_bottom_at": "M", "least_direct_gap_eV": 1.57, "least_direct_gap_at": "Γ", "band_gap_with_spin_orbit_eV": 1.25, "least_direct_gap_with_spin_orbit_eV": 1.37}, "structure": {"cell": {"a": 4.715, "c": 11.394}, "sites": [["Cs", "1a", 0, 0, 0], ["Mg", "4i", 0, 0.5, 0.3404], ["Sb", "1b", 0, 0, 0.5], ["Sb", "2h", 0.5, 0.5, 0.206]], "relaxed_in": "r²SCAN+rVV10", "starting_structure": "a calculated one, made by putting other elements into a structure from the Materials Project or the Crystallography Open Database and relaxing it with the learned potential PET-OMat"}, "ground_state": {"method": "r²SCAN+rVV10", "program": "dft", "energy_above_hull_meV_per_atom": 0, "band_gap_eV": 1.21, "band_gap_with_spin_orbit_eV": 1.05, "magnetic_order": "none"}, "run_times": {"this_property": ["HSE06 single point with band energies, 2 runs (8 atoms, bands at 1 k-point): 12 s (16 k-points) and 18 s (64 k-points) on 16 vCPUs (Intel Xeon).", "HSE06+SOC single point with band energies (8 atoms, 16 k-points, bands at 1 k-point): 35 s on 16 vCPUs (Intel Xeon).", "Together these used 17 vCPU-minutes."]}}